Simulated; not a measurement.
{"formula": "La4GeAsSe2", "space_group": "P2/m", "property": "surface energy and work function", "of": {"face": "(0 0 1)", "terminations": ["half a plane of La, with GeSe at 1.75 Å, 2 La at 3.51 Å and AsSe at 5.30 Å beneath it as cut", "half a plane of La, with AsSe at 1.77 Å, 2 La at 3.56 Å and GeSe at 5.33 Å beneath it as cut"]}, "method": {"name": "r²SCAN+rVV10 on a slab", "program": "dft", "known_error": "In our r²SCAN tests, work functions were 0.2 eV too low on average and up to 0.7 (37 faces of 16 crystals), and five elements' mean surface energies within 21% of measurement; compounds' are untested."}, "notes": ["The surface stress is rough: in our test on one face of a metal, it went from 0.8 to 1.9 N/m with the mesh and the thickness.", "The cut leaves half of one plane on each side, and a face that ends in a whole plane can have very different values.", "The cut breaks 12.2 La–Se (3.12 Å), 3.0 La–As (3.05 Å) and 3.0 La–Ge (3.03 Å) bonds per nm², for the two new faces together.", "The slab's two sides differ, so its energy and stress are their means, and any pair of numbers is in the order of the terminations.", "The slab is bare and stoichiometric. A learned potential (PET-OMat) chose its cut and starting positions, from which r²SCAN+rVV10 relaxed it, with its middle held. A reconstruction may have been missed, and no other thickness was tried."], "caution": "Some of these results are doubtful; see the notes after them.", "structure": {"cell": {"a": 7.547, "b": 4.36, "c": 7.55, "beta": 109.51}, "sites": [["La", "2m", 0.2399, 0, 0.7487], ["La", "2n", 0.2407, 0.5, 0.2455], ["Ge", "1a", 0, 0, 0], ["As", "1f", 0, 0.5, 0.5], ["Se", "1e", 0.5, 0.5, 0], ["Se", "1g", 0.5, 0, 0.5]], "relaxed_in": "r²SCAN+rVV10", "starting_structure": "a calculated one from the Alexandria database", "slab": {"atoms": 16, "thickness_A": 14.2, "surface_cell": {"a": 4.36, "b": 7.55, "gamma": 90.0}}}, "values": {"mean_surface_energy_J_per_m2": 1.43, "work_function_eV": [1.71, 2.35], "mean_tensile_surface_stress_averaged_over_directions_N_per_m": -0.1, "outer_atoms_move_out_from_slab_middle_A": [{"La": -0.29}, {"La": -0.38}]}, "ground_state": {"method": "r²SCAN+rVV10", "program": "dft", "energy_above_hull_meV_per_atom": 2, "magnetic_order": "none"}, "notes_on_the_results": {"notes": ["Those differ slightly, which adds to the error of any difference between the runs, and can by itself fail a check.", "Another cut of this face gives 1.43 J/m²."]}, "run_times": {"this_property": ["The learned potential PET-OMat, first guess at the structure, which DFT may not use (8 atoms): 8 s on 4 vCPUs (AMD EPYC).", "The learned potential PET-OMat, screening and relaxations of candidate slabs, 4 runs (at most 112 atoms): from 40 s (1 face) to 95 s (14 faces) on 16 vCPUs (AMD EPYC), summing to 3.8 min.", "r²SCAN+rVV10 relaxation in a fixed cell, 3 runs (cell with vacuum, 4 steps): from 77 s to 94 s (both of those: 32 atoms, 25 k-points) on 16 vCPUs (Intel Xeon), summing to 4.2 min.", "r²SCAN+rVV10 single point, 7 runs: from 15 s (8 atoms, 1,001 k-points) to 3.3 min (32 atoms, 56 k-points, cell with vacuum) on 16 vCPUs, summing to 8.1 min.", "r²SCAN+rVV10 relaxation in a fixed cell (16 atoms, 45 k-points, cell with vacuum, 7 steps): 5.9 min on 16 vCPUs (Intel Xeon).", "r²SCAN+rVV10 single point (16 atoms, 104 k-points, cell with vacuum): 1.8 min on 16 vCPUs (Intel Xeon).", "Together these used 6.3 vCPU-hours.", "These runs were for 4 cuts of its faces together."]}}